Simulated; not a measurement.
{"formula": "Mn4SnTe8", "space_group": "R-3m", "property": "magnetocrystalline anisotropy and orbital moments", "method": {"name": "r²SCAN with spin–orbit coupling, in the projected form, by second variation, summed by tetrahedra, without the spins' canting", "program": "dft", "known_error": "On 20 ferromagnetic metals in our tests, given their measured structures and orders, it had the measured easy direction for 16 and the anisotropy constant within a factor of two for 10, but another order can reverse its sign. r²SCAN has no unique form for spins that can tilt. On 60 random magnets with small cells, in the DFT code but with smearing, older PAW data and coarser k-meshes, the spin–orbit part in its multicollinear form, which we trust less, differed from the projected form's by a median of 21%, and had the other sign for 6."}, "notes": ["The anisotropy is for 0 K, and includes the dipolar energy. We haven't tested the orbital moments against measurements.", "An element's sites are numbered as they come in the structure.", "The remaining notes are on the crystal's structure and ground state.", "r²SCAN+rVV10 can give a metal moments that are too large, or that the real one lacks, and can choose the wrong order."], "caution": "Some of these results are doubtful; see the notes after them.", "structure": {"cell": {"a": 7.911, "c": 20.911}, "sites": [["Mn", "3a", 0, 0, 0], ["Mn", "9e", 0.5, 0, 0], ["Sn", "3b", 0, 0, 0.5], ["Te", "6c", 0, 0, 0.26], ["Te", "18h", 0.1652, 0.8348, 0.0743]], "relaxed_in": "r²SCAN+rVV10", "starting_structure": "a calculated one from the Alexandria database"}, "values": {"anisotropy_constant_MJ_per_m3": -0.24, "anisotropy_energy_meV_per_magnetic_atom": -0.14, "easy_plane_at_right_angles_to": "c", "direction_is_clear_of_the_k_point_error": false, "spin_magnetisation_T": 0.43, "orbital_moments_μB": {"spins along c": {"Mn1": 0.051, "Mn2": 0.056, "Sn": -0.009, "Te1": 0.055, "Te2": 0.044}, "spins along a": {"Mn1": 0.05, "Mn2": 0.052, "Sn": -0.012, "Te1": 0.069, "Te2": 0.048}}}, "ground_state": {"method": "r²SCAN+rVV10", "program": "dft", "energy_above_hull_meV_per_atom": 53, "magnetic_order": "ferromagnetic"}, "notes_on_the_results": {"notes": ["Spin–orbit coupling is added to the collinear state by second variation. In r²SCAN the spin moments within atomic spheres are Mn1 4.05, Mn2 3.84, Sn 0.04, Te1 −0.23, Te2 −0.16 μB.", "The spins come out lying in the plane at right angles to c. Along c they cost 0.142 meV per magnetic atom more, so K = −0.240 MJ/m³, to within about 0.183 from the k-points and how they are summed. K is too near its error, so which direction is easier isn't settled.", "In meV per magnetic atom, the energy along a less that along c is made of +0.129 from spin–orbit coupling in second variation with smearing, −0.216 from removing the smearing and −0.055 from the dipolar fields between the atoms (without a sample's shape). Half the change in each element's spin–orbit energy is Mn +0.087, Sn +0.035, Te +0.262. That splits what two elements cause together equally between them, and would add up to the first part if second order were exact. Here the shares add up to +0.383, which is far from it, so they are at best a rough guide to which element causes the anisotropy.", "Orbital moments are means over a site's atoms, projected on orthogonalised (Löwdin) atomic orbitals, in second variation, and positive where parallel to the atom's spin.", "The anisotropy field 2|K|/M would be 1.39 T, but no field, magnetic hardness or energy product is given as a value, since K's sign isn't settled.", "The dipolar part is summed over the spin density of the run without spin–orbit coupling. It leaves out each atom's field on itself, taking an atom to be all the points that lie nearest to it. With touching spheres as the atoms, it would be −0.054 meV per magnetic atom, in place of −0.055.", "In its projected form, r²SCAN sees the spin density only along the direction that is being tested, so a tilt of the spins away from that direction has no exchange field. Symmetry lets the spins cant when they lie along some of these directions. The projected form leaves out the energy of that canting, which can exceed the whole anisotropy, and reverse its sign.", "By the DFT code's own check, second variation's spin–orbit part may be off even in sign, through terms of higher order in the coupling or too coarse a k-mesh.", "The finest k-mesh has 2,700 points. The directions' energies are summed on it by tetrahedra, which have no smearing but converge more slowly with the k-mesh. The density, the spin and orbital moments and the elements' shares have a Gaussian smearing of 0.1 eV. The PAW data and the cutoff, of 528 eV, are the defaults of the DFT code."]}, "run_times": {"this_property": ["r²SCAN single point (13 atoms, 100 k-points, spin-polarised): 44 s on 4 vCPUs (Intel Xeon).", "NumPy and SciPy, dipolar sum over the spin density: 11 s on 4 vCPUs (Intel Xeon).", "r²SCAN single point with force-theorem magnetic anisotropy, continued from the converged state, 2 runs (13 atoms, 100 k-points, spin-polarised): 3.1 min (800-point k-mesh for the non-self-consistent bands) and 6.9 min (2,700-point k-mesh for the non-self-consistent bands) on 4 vCPUs (Intel Xeon).", "Together these used 44 vCPU-minutes."]}}